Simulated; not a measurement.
{"formula": "Rb2NaTiCl6", "space_group": "C2/m", "property": "magnetic ground state among collinear orders", "method": {"name": "r²SCAN+U+rVV10 (U = 1.4 eV on Ti)", "program": "dft", "known_error": "On oxides and halides with a U in our tests, it told rightly whether a magnet has a net moment or is an antiferromagnet in 158 of 184, missed measured ordered moments by 0.3 μB on average, and gave an order to 10 of 11 that really have none. Its competing phases and elements may have used any of our builds. Put on one zero, their energies agreed within 0.13 meV per atom in nine of ten, but about one magnetic run in fifty ended in another state."}, "notes": ["The moments are spins alone, and a site's is that within a sphere whose radius is about 0.4 of its atom's shortest bond.", "In our tests on five chlorides and bromides, the gap in r²SCAN with a U was up to 1.5 eV too narrow.", "A U can give moments to a compound with one d electron that really has none, as it does the metal SrVO₃, and VO₂, whose ions really pair.", "With a U, an order of the d orbitals can distort a crystal far more than it really does."], "caution": "Some of these results are doubtful; see the notes after them.", "structure": {"cell": {"a": 12.219, "b": 7.015, "c": 6.402, "beta": 90.69}, "sites": [["Rb", "4i", 0.3323, 0, 0.7146], ["Na", "2a", 0, 0, 0], ["Ti", "2c", 0, 0, 0.5], ["Cl", "4i", 0.1642, 0, 0.282], ["Cl", "8j", 0.0816, 0.2468, 0.7191]], "relaxed_in": "r²SCAN+U+rVV10 (U = 1.4 eV on Ti)", "starting_structure": "a calculated one, made by putting other elements into a structure from the Materials Project or the Crystallography Open Database and relaxing it with the learned potential PET-OMat"}, "values": {"magnetic_order": "antiferromagnetic", "kind_of_order_is_decided_in_this_method": false, "net_moment_μB_per_formula_unit": 0.0, "site_moments_μB": {"Ti": [0.83, -0.83]}, "list_of_orders": [{"order": "the ground state's order (spins opposed in all of the Ti–Ti pairs at 6.40 Å, none at 7.02 Å and all at 7.04 Å)", "energy_meV_per_magnetic_atom": -0.4}, {"order": "spins opposed in all of the Ti–Ti pairs at 6.40 Å, all at 7.02 Å and half at 7.04 Å", "energy_meV_per_magnetic_atom": -0.3}, {"order": "spins opposed in all of the Ti–Ti pairs at 6.40 Å, none at 7.02 Å and none at 7.04 Å", "energy_meV_per_magnetic_atom": -0.2}, {"order": "spins opposed in none of the Ti–Ti pairs at 6.40 Å, none at 7.02 Å and all at 7.04 Å", "energy_meV_per_magnetic_atom": -0.2}, {"order": "parallel spins", "energy_meV_per_magnetic_atom": 0}]}, "ground_state": {"method": "r²SCAN+U+rVV10", "program": "dft", "energy_above_hull_meV_per_atom": 7}, "notes_on_the_results": {"notes": ["By their coarse meshes of k-points, the list's energies can be several meV off.", "The lowest orders that were compared lie within 1 meV per magnetic atom of each other, so in this method the crystal would order only below about 10 K, if at all, unless other pairs of spins couple more strongly.", "The crystal's relaxation began in space group P-3m1 with 10 atoms in the primitive cell, and didn't keep that symmetry.", "The magnetic order is undecided, since the lowest states are too close to rank with confidence. One of them has a net moment of 1.0 μB per formula unit, and the values are for another. Spins are opposed in all of the Ti–Ti pairs at 6.40 Å and in none at 7.02 Å. With its spins parallel, the net moment is 1.00 μB per formula unit, which counts the spin outside the spheres too.", "This is the lowest state found from seven collinear starts. The list's distances and energies, per Ti, are from rougher runs with fewer k-points, on the structure relaxed from parallel spins. With the full k-points, and relaxed only where that promised a gain, this state lies 0.4 meV per Ti below parallel spins. Relaxing this order promised next to no gain, so its structure is the one to which the parallel start relaxed. The gap depends on the order: in r²SCAN+U+rVV10 and on the same k-points, another state, with a net moment of 1.0 μB per formula unit, has a gap that is 0.18 eV narrower. The list leaves out further states, from −0.1 up.", "The electrons with a U may settle in several states, and this is the lowest that a search found in this cell. The orbitals with a U have less symmetry than the starting structure, and the atoms were free to follow."]}}